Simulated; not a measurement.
{"formula": "SbPS4", "space_group": "C222_1", "property": "band gap", "method": {"name": "HSE06, without phonons or spin–orbit coupling, but for the values that name the coupling", "program": "dft", "known_error": "In our tests on 150 semiconductors to which it gave 1 to 4 eV, HSE06 missed the measured gap by 0.3 eV on average, and was up to about 1 eV too narrow in ionic ones."}, "notes": ["HSE06's band edges were sought on its k-mesh, at points where the ground state's bands lie at or near their edges, and where its own levels pointed to a narrower gap. So a place that symmetry doesn't fix is usually taken from those bands, and is only rough.", "The change that spin–orbit coupling makes to the gap is from HSE06 made self-consistent with it.", "In our tests on 16 gaps under 4 eV, HSE06 with the coupling was 0.2 eV narrower than measured on average, and it can be 1 eV narrower in an ionic crystal.", "Coordinates of k are in the reciprocal axes of the conventional cell."], "values": {"band_gap_eV": 2.62, "gap_type": "indirect", "valence_top_at": "zone-boundary point k = (0, 1, 0)", "conduction_bottom_at": "near k = (0, 1, 0.38)", "least_direct_gap_eV": 2.77, "least_direct_gap_at": "near k = (0, 1, 0.22)", "band_gap_with_spin_orbit_eV": 2.52, "least_direct_gap_with_spin_orbit_eV": 2.66}, "structure": {"cell": {"a": 6.787, "b": 9.178, "c": 9.858}, "sites": [["Sb", "4a", 0.2267, 0, 0], ["P", "4b", 0, 0.2325, 0.25], ["S", "8c", 0.0209, 0.3454, 0.068], ["S", "8c", 0.2565, 0.1222, 0.251]], "relaxed_in": "r²SCAN+rVV10", "starting_structure": "a calculated one from the Alexandria database"}, "ground_state": {"method": "r²SCAN+rVV10", "program": "dft", "energy_above_hull_meV_per_atom": 83, "band_gap_eV": 2.05, "band_gap_with_spin_orbit_eV": 1.97, "magnetic_order": "none"}, "notes_on_the_results": {"notes": ["At their nearest, the two edges' k-points lie 0.24 Å⁻¹ apart.", "The remaining notes are on the crystal's structure and ground state.", "The crystal lies 83 meV per atom above another structure of this formula, a measured one (COD 4101248) in space group P-1, whose strongest bonds, judged by their lengths, form chains."]}, "run_times": {"this_property": ["HSE06 single point with band energies, 2 runs (12 atoms): 23 s (16 k-points, bands at 3 k-points) and 26 s (32 k-points, bands at 4 k-points) on 16 vCPUs (Intel Xeon).", "HSE06+SOC single point with band energies (12 atoms, 16 k-points, bands at 3 k-points): 2.3 min on 16 vCPUs (Intel Xeon).", "Together these used 49 vCPU-minutes."]}}